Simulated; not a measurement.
{"formula": "CsCo2S2", "space_group": "I4/mmm", "property": "relaxed structure and formation energy", "method": {"name": "r²SCAN", "program": "dft", "known_error": "On magnetic metals in our tests, it missed measured formation enthalpies by 0.08 eV per atom and volumes by 2% on average. Its competing phases and elements may have used one too. Put on one zero, their energies agreed within 0.13 meV per atom in nine of ten, but about one magnetic run in fifty ended in another state."}, "notes": ["The hull is built from a list of measured and predicted phases of these elements, in the same method. Most of those were relaxed by a learned potential and then loosely by DFT, which in a few left the potential's cell as it was.", "In our tests the cohesive energies of 22 transition metals missed by 0.4 eV per atom on average, and a compound carries its elements' errors in proportion.", "The states at the Fermi level are averaged over about 0.1 eV.", "The formation energy is relative to bcc Cs, ferromagnetic fcc Co (lower in r²SCAN than its usual form) and orthorhombic S₈.", "Our list of phases has no other structure of this formula, so none was compared.", "r²SCAN can give a metal moments that are too large, or that the real one lacks, and can choose the wrong order.", "r²SCAN puts the magnetic metals Cr, Fe and Co too low in energy beside many of their compounds, so this crystal's energy above the hull may be too high."], "caution": "Some of these results are doubtful; see the notes after them.", "values": {"formation_energy_eV_per_atom": -0.724, "energy_above_hull_meV_per_atom": 46, "cohesive_energy_eV_per_atom": 3.93, "band_gap_eV": 0.0, "states_at_fermi_level_per_eV_per_atom": 0.45, "unenhanced_sommerfeld_coefficient_mJ_per_K2_per_mol_of_atoms": 1.05, "density_g_per_cm3": 5.03, "volume_Å3_per_atom": 20.8, "magnetic_order": "antiferromagnetic", "kind_of_order_is_decided_in_this_method": false, "net_moment_μB_per_formula_unit": 0.0, "dimensions_of_bonding": 3, "is_polar": false, "nearest_neighbours_Å": {"Co–S": 2.34, "Cs–S": 3.51}, "neighbours": {"Cs": "8 S at 3.51 Å [CsS₈ cube]", "Co": "4 S at 2.34 Å and 4 Co at 2.65 Å [CoS₄ tetrahedron]", "S": "4 Co at 2.34 Å and 4 Cs at 3.51 Å"}, "shortest_distances_of_other_pairs_Å": {"Cs–Cs": 3.75}, "lowest_mixture_of_other_formulas": [{"formula": "Cs2Co3S4", "space_group": "Ibam", "share_of_atoms": 0.9, "formation_energy_eV_per_atom": -0.855, "structure_is_from": "the Materials Project"}, {"formula": "Co", "share_of_atoms": 0.1}], "energy_above_that_mixture_meV_per_atom": 46}, "structure": {"cell": {"a": 3.752, "c": 14.771}, "sites": [["Cs", "2a", 0, 0, 0], ["Co", "4d", 0, 0.5, 0.25], ["S", "4e", 0, 0, 0.3442]], "relaxed_in": "r²SCAN", "before_relaxation": {"source": "a calculated one from the Materials Project", "space_group": "I4/mmm", "cell": {"a": 3.766, "c": 14.736}, "sites": [["Cs", "2a", 0, 0, 0], ["Co", "4d", 0, 0.5, 0.25], ["S", "4e", 0, 0, 0.3435]]}}, "measured": ["The measured magnetic order is ferromagnetic (quoted by Liu et al., arXiv:1811.00243, 2018).", "A real order can be non-collinear, or repeat over a longer distance than any of the few arrangements that are calculated."], "notes_on_the_results": {"notes": ["DFT reaches this structure both by itself and after a learned potential has taken the relaxation's first steps. No distortion of lower symmetry was looked for, except any that an order of spins or orbitals brings, so the crystal may be unstable against one.", "Through its 4 S, Co shares edges with 4 Co, and corners with 4 Co (Co–S–Co 107°). That count leaves out Cs.", "The relaxed crystal is itself among the listed phases, one from the Materials Project, and the Materials Project or the COD lists a sample in its space group.", "The magnetic order is undecided, since the lowest states are too close to rank with confidence.", "The Co ions lie on a symmetry axis and, by a rough count from the net moment, may have their d level partly filled, and no run started from a Jahn–Teller distortion that alternates from ion to ion. So r²SCAN could have missed a gap that needs such a distortion, or an order of the orbitals or charges."]}, "run_times": {"relaxation_and_ground_state": ["r²SCAN single point, 44 runs: from 5 s (5 atoms, 100 k-points, spin-polarised) to 74 s (20 atoms, 128 k-points, spin-polarised, light settings) on 4 vCPUs, summing to 15 min.", "r²SCAN single point (20 atoms, 288 k-points, spin-polarised): 4 s on one H100 GPU.", "r²SCAN relaxation, 11 runs: from 5 s (5 atoms, 400 k-points, 2 steps) to 1.7 min (10 atoms, 200 k-points, spin-polarised, 8 steps) on 4 vCPUs, summing to 5.9 min.", "r²SCAN relaxation, 2 runs (spin-polarised): 7 s (5 atoms, 400 k-points, 8 steps) and 27 s (20 atoms, 96 k-points, 9 steps) on 16 vCPUs.", "r²SCAN relaxation (20 atoms, 135 k-points, spin-polarised, 11 steps): 6 s on one H100 GPU.", "r²SCAN single point, 3 runs (10 atoms, spin-polarised, light settings): from 17 s (200 k-points) to 41 s (256 k-points) on 4 vCPUs, summing to 85 s.", "r²SCAN single point (10 atoms, 256 k-points, spin-polarised, light settings): 14 s on 16 vCPUs (Intel Xeon Platinum 8375C).", "r²SCAN single point with band energies (10 atoms, 484 k-points, bands at 123 k-points, spin-polarised): 2.0 min on 4 vCPUs (AMD EPYC 7R43).", "Together these used 1.8 vCPU-hours and 10 s of an H100."]}}